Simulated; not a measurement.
{"formula": "WB", "space_group": "Cmcm", "property": "surface energy and work function", "of": {"face": "(1 1 1)", "termination": "B, with W at 0.18 Å beneath it as cut"}, "method": {"name": "r²SCAN on a slab", "program": "dft", "known_error": "In our r²SCAN tests, work functions were 0.2 eV too low on average and up to 0.7 (37 faces of 16 crystals), and five elements' mean surface energies within 21% of measurement; compounds' are untested."}, "notes": ["The surface stress is rough: in our test on one face of a metal, it went from 0.8 to 1.9 N/m with the mesh and the thickness.", "The cut breaks 36.2 W–W (2.84 to 3.16 Å), 31.0 W–B (2.32 to 2.35 Å) and 5.2 B–B (1.86 Å) bonds per nm², for the two new faces together.", "The slab is bare and stoichiometric. A learned potential (PET-OMat) chose its cut and starting positions, from which r²SCAN relaxed it. A reconstruction may have been missed, and no other thickness was tried.", "The values leave out spin–orbit coupling.", "The remaining notes are on the crystal's structure and ground state.", "A real form can lie above another if it is made at high pressure or temperature. DFT can also misrank two forms, as r²SCAN puts rutile above anatase, and hcp Co above bcc."], "values": {"surface_energy_J_per_m2": 2.32, "work_function_eV": 4.78, "tensile_surface_stress_averaged_over_directions_N_per_m": 6.1, "outer_atoms_move_out_from_slab_middle_A": {"B": -0.02}}, "structure": {"cell": {"a": 3.161, "b": 8.456, "c": 3.096}, "sites": [["W", "4c", 0, 0.1446, 0.25], ["B", "4c", 0, 0.4387, 0.25]], "relaxed_in": "r²SCAN", "starting_structure": "a calculated one from the Materials Project", "slab": {"atoms": 28, "thickness_A": 15.0, "surface_cell": {"a": 4.42, "b": 4.51, "gamma": 104.5}}}, "ground_state": {"method": "r²SCAN", "program": "dft", "energy_above_hull_meV_per_atom": 15, "magnetic_order": "none"}, "notes_on_the_results": {"notes": ["The remaining notes are on the crystal's structure and ground state.", "The crystal lies 15 meV per atom above another structure of this formula, a measured one (COD 9008954) in space group I4_1/amd."]}, "run_times": {"this_property": ["The learned potential PET-OMat, first guess at the structure, which DFT may not use (4 atoms): 7 s on 4 vCPUs (Intel Xeon).", "The learned potential PET-OMat, screening and relaxations of candidate slabs, 3 runs (at most 112 atoms): from 22 s (1 face) to 63 s (12 faces) on 16 vCPUs, summing to 1.9 min.", "r²SCAN relaxation in a fixed cell, 4 runs (cell with vacuum): from 13 s (16 atoms, 144 k-points, 5 steps) to 2.3 min (40 atoms, 48 k-points, 9 steps) on 16 vCPUs, summing to 3.3 min.", "r²SCAN single point, 5 runs: from 10 s (8 atoms, 2,268 k-points) to 1.9 min (40 atoms, 108 k-points, cell with vacuum) on 16 vCPUs, summing to 3.6 min.", "r²SCAN single point, 3 runs (4 atoms): from 14 s (6,804 k-points) to 71 s (5,184 k-points) on 4 vCPUs (AMD EPYC), summing to 1.9 min.", "Together these used 2.5 vCPU-hours.", "These runs were for 4 cuts of its faces together."]}}